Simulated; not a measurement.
{"formula": "ThCr2Si2", "space_group": "I4/mmm", "property": "optical response and colour of a metal", "method": {"name": "r²SCAN", "program": "dft", "known_error": "In our tests on 21 metals, its reflectance near 633 nm missed the measured one by 4 percentage points in the median, but by 19 to 28 in copper, TiN and AuAl₂, and in an earlier test by 38 in VN."}, "notes": ["The spectrum is that of independent particles, without local fields or spin–orbit coupling. The free electrons' damping isn't calculated, but taken as 0.1 eV. The transitions between bands are smeared by 0.1 eV, and their lifetimes, which would smooth peaks and dips, are left out.", "A reflectance is a flat surface's at normal incidence, and the colour is that of its mirror reflection in daylight. They and ε are means over polarisations. The film is free-standing and has that mean ε, and the sunlight is AM1.5G. The sphere is far smaller than the wavelength, and a value for a range is a mean over photon energy. The dip is the lowest clear local minimum from 390 to 750 nm, and its place is only rough.", "These are the figures of the magnetic order that is given, and can change much with that order. The plasma energy and colour can be far off if the moments are false.", "The lowest plasmon is taken as the first energy at which ε₁ rises through zero with an ε₂ under 2, or under 5 if that zero is sharp. The strongest peak of energy loss can lie far higher. Over 8 eV ε₁ often grazes zero, so the plasmon can be many eV wide, and another zero could have counted. Its energy hasn't been tested against measurement.", "The remaining notes are on the crystal's structure and ground state.", "r²SCAN can give a metal moments that are too large, or that the real one lacks, and can choose the wrong order.", "r²SCAN's large moments on Cr made several metals' volumes over 5% too large in our tests."], "structure": {"cell": {"a": 4.141, "c": 10.472}, "sites": [["Th", "2a", 0, 0, 0], ["Cr", "4d", 0, 0.5, 0.25], ["Si", "4e", 0, 0, 0.3845]], "relaxed_in": "r²SCAN", "starting_structure": "a calculated one from the Materials Project"}, "values": {"unscreened_plasma_energy_of_free_electrons_eV": 2.3, "least_unscreened_plasma_energy_over_polarisations_eV": 2.13, "polarisation_of_plasmon_and_onset": "across c", "lowest_plasmon_eV": 16.48, "interband_onset_eV": null, "reflectance_percent": {"450 nm": 51, "550 nm": 50, "633 nm": 50, "650 nm": 49}, "permittivity_at_633_nm": {"ε1": 14, "ε2": 22}, "dip_in_reflectance": {"wavelength_nm": 500, "reflectance_percent": 48}, "interband_ε2": {"0.5 eV": 15, "0.75 eV": 8.3, "1 eV": 13, "1.25 eV": 23, "1.5 eV": 20, "2 eV": 23, "3 eV": 16, "5 eV": 10}, "colour_CIELAB": {"L*": 76, "a*": 1, "b*": 0, "C*": 1}, "sunlight_absorbed_by_an_opaque_piece_percent": 51, "daylight_through_a_10_nm_film_percent": 20, "width_of_hyperbolic_range_eV": 0.0, "absorption_of_a_small_sphere_in_water_um2_per_um3": {"400 to 700 nm": 11, "700 to 1350 nm": 3.4}, "mean_interband_ε2_from_800_to_2500_nm": 15}, "ground_state": {"method": "r²SCAN", "program": "dft", "energy_above_hull_meV_per_atom": 0, "magnetic_order": "antiferromagnetic"}, "notes_on_the_results": {"notes": ["The free electrons' plasma energy is 2.30 eV (2.4 across c and 2.1 along c). The plasmon is given for light polarised across c, where the crystal conducts best. That polarisation's ε₁ first rises through zero at 0.55 eV, but with an ε₂ of 14 that is too damped to count as a plasmon. The lowest zero that is sharp, or has little loss, is the plasmon at 16.48 eV.", "Up to 8 eV, the mean ε₂ of the transitions between bands has a local peak of 24 at 2.1 eV. For light polarised across c, the ε₂ of the transitions between bands is already over 1 at 0.3 eV, the lowest energy that is looked at, so no onset is given. A clear window, in which it stays under 1 just above the plasmon, is looked for only where the plasmon lies under 5 eV.", "At 633 nm, depending on the polarisation, it reflects 47% across c and 55% along c, a contrast of 8 points.", "The absorption of a small sphere of it in water has no strong, clear peak between 0.5 and 5 eV, but rises to 51 μm² per μm³ by 5 eV. The sphere's plasmon needs ε₁ near −3.5 and a small ε₂.", "From 3.99 eV to 5.07 eV, ε₁ is negative for one polarisation and positive for another, and that is the widest of several such stretches. But to count as hyperbolic it has to be larger in size than ε₂ in both, and no such range is 0.05 eV wide. Within that stretch it comes nearest at 4.68 eV, where ε is 2.7 + 10i across c and −5.3 + 11i along c."]}, "run_times": {"this_property": ["r²SCAN single point with independent-particle optics (5 atoms, 972 k-points, 49 empty bands, spin-polarised): 53 min on 4 vCPUs (AMD EPYC)."]}}